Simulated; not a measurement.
{"formula": "La2ScInO6", "space_group": "P2_1/c", "property": "Seebeck coefficient against doping and temperature", "of": {"carriers": "holes"}, "method": {"name": "Boltzmann equation at a constant relaxation time, on HSE06's bands with spin–orbit coupling, as our own script fitted them to its levels and r²SCAN's", "program": "The DFT code and BoltzTraP2 26.3.1", "known_error": "In our only tests with gaps over 1 eV in r²SCAN, on three oxides and TiCoSb, whose gaps reach 2.2 eV, it fell short of all 14 measured coefficients, typically by a third. Our checks add no k-points between the lines that a note describes, so a value can occasionally be off by several times what they show, above all where many bands cross near an edge, as in a supercell."}, "notes": ["Each mass is that of one parabolic band with as many holes and the same conductivity or Seebeck coefficient.", "The values without an axis are for grains of all orientations side by side. In so low a symmetry the axes are the conductivity's principal ones, which are found anew at each doping and temperature.", "While one sign of carrier conducts, the coefficient depends on how the relaxation time changes with energy, and not on its length. The second set of values has scattering in proportion to the density of states, which in doped crystals missed measurements by more, nearly always falling short, and sometimes had the wrong sign.", "Doping only moves the Fermi level in the static crystal's bands, which is crude at 10²¹ per cm³. Phonon drag and polarons are left out, and whether the crystal can be so doped or so heated isn't calculated.", "The remaining notes are on the crystal's structure and ground state.", "The gap in r²SCAN is typically 20 to 30% too narrow, by our tests."], "structure": {"cell": {"a": 5.706, "b": 5.872, "c": 9.969, "beta": 124.92}, "sites": [["La", "4e", 0.2638, 0.0488, 0.7507], ["Sc", "2a", 0, 0, 0], ["In", "2d", 0.5, 0, 0.5], ["O", "4e", 0.1403, 0.0385, 0.2457], ["O", "4e", 0.2536, 0.7056, 0.0574], ["O", "4e", 0.3504, 0.1971, 0.0545]], "relaxed_in": "r²SCAN", "starting_structure": "a calculated one from the Alexandria database"}, "values": {"net_doping_per_cm3": [1e+18, 1e+19, 1e+20, 1e+21], "seebeck_coefficient_microvolt_per_K": {"300 K": [522, 327, 159, 95], "600 K": [689, 492, 304, 159], "900 K": [786, 588, 392, 215]}, "seebeck_coefficient_with_scattering_by_density_of_states_microvolt_per_K": {"300 K": [455, 259, 80, -36], "600 K": [572, 374, 182, 18], "900 K": [659, 461, 264, 82]}, "seebeck_coefficient_by_axis_microvolt_per_K": {"best conducting": {"300 K": [513, 317, 167, 97], "600 K": [698, 501, 313, 164], "900 K": [791, 593, 397, 217]}, "second": {"300 K": [527, 332, 143, 109], "600 K": [699, 502, 316, 165], "900 K": [791, 592, 397, 215]}, "third": {"300 K": [528, 334, 168, 65], "600 K": [664, 467, 277, 141], "900 K": [772, 574, 379, 210]}}, "conductivity_over_relaxation_time_1e18_per_ohm_m_s": {"300 K": [0.021, 0.21, 1.8, 10], "600 K": [0.011, 0.11, 1.1, 7.6], "900 K": [0.0067, 0.067, 0.65, 5.5]}, "conductivity_over_relaxation_time_by_axis_1e18_per_ohm_m_s": {"best conducting": {"300 K": [0.022, 0.22, 2.0, 12], "600 K": [0.013, 0.13, 1.2, 9.0], "900 K": [0.0078, 0.077, 0.76, 6.5]}, "second": {"300 K": [0.022, 0.22, 1.9, 12], "600 K": [0.012, 0.12, 1.1, 8.4], "900 K": [0.0071, 0.071, 0.69, 5.9]}, "third": {"300 K": [0.018, 0.18, 1.7, 6.9], "600 K": [0.0099, 0.098, 0.9, 5.4], "900 K": [0.0052, 0.052, 0.5, 4.0]}}, "fermi_level_below_the_valence_band_top_eV": {"300 K": [-0.09, -0.03, 0.05, 0.16], "600 K": [-0.27, -0.15, -0.03, 0.11], "900 K": [-0.5, -0.33, -0.15, 0.04]}, "conductivity_mass_in_electron_masses": {"300 K": [1.3, 1.4, 1.5, 2.7], "600 K": [2.5, 2.5, 2.6, 3.7], "900 K": [4.2, 4.2, 4.3, 5.2]}, "seebeck_mass_in_electron_masses": {"300 K": [1.3, 1.3, 1.4, 3.4], "600 K": [2.3, 2.3, 2.4, 3.3], "900 K": [3.2, 3.2, 3.3, 3.6]}, "highest_power_factor_over_relaxation_time_1e10_W_per_m_K2_s": {"300 K": 9.3, "600 K": 19, "900 K": 25}, "doping_at_that_power_factor_per_cm3": {"300 K": 1e+21, "600 K": 1e+21, "900 K": 1e+21}, "seebeck_coefficient_at_that_power_factor_microvolt_per_K": {"300 K": 95, "600 K": 159, "900 K": 215}, "with_a_coefficient_of_at_least_100_microvolt_per_K": {"highest_power_factor_over_relaxation_time_1e10_W_per_m_K2_s": {"300 K": 8.5}, "doping_at_that_power_factor_per_cm3": {"300 K": 7e+20}, "seebeck_coefficient_at_that_power_factor_microvolt_per_K": {"300 K": 100}}, "gap_of_these_bands_eV": 5.94}, "ground_state": {"method": "r²SCAN", "program": "dft", "energy_above_hull_meV_per_atom": 0, "magnetic_order": "none"}, "notes_on_the_results": {"notes": ["The bands are r²SCAN's, corrected by a fit to HSE06's own levels at 50 k-points. Near the edges the fit misses a point that is left out of it by about 18 meV, on average.", "The bands have a gap of 5.94 eV, against a gap of 4.81 eV in r²SCAN with spin–orbit coupling. HSE06 places f bands only roughly, so these results would be unreliable if the narrow f bands of La lay near a band edge, which this calculation doesn't tell.", "Within 0.3 eV of their top, the valence bands have maxima at the zone-boundary point k = (0.5, 0, −1) (one valley), at the zone-boundary point k = (0.5, 0, −0.5) (one valley, 0.14 eV lower), at the zone-boundary point k = (0, 0.5, 0.5) (one valley, 0.25 eV lower) and at the zone-boundary point k = (0.5, 0, −1) (one valley, 0.27 eV lower). Here k is in the reciprocal axes of the conventional cell. Valleys with a barrier of under 15 meV between them count as one. Where two bands cross, the interpolation can make the crossing look like a valley.", "The sums count the calculated bands' states within 1.2 eV of the band edges, with BoltzTraP2's limit on the Fermi function's argument (fd._FD_XMAX) set to 60. For the second set, our script finds the mean squared velocity at each energy in bins of 0.005 meV, on up to eight randomly shifted k-meshes.", "BoltzTraP2 interpolated the bands from 569 k-points that symmetry leaves distinct, and misses further points near the edges by about 1 meV. The crystal's lattice planes lie up to 8.2 Å apart, so each k-point near a band edge was put on a line of 12 across the zone, at right angles to those planes. As a check, the sums were repeated with lines of half as many, and with a Fourier series that is smoother from one line to the next, each time with other random shifts. That changes the given tables of Seebeck coefficients and conductivities by 3% or less, with a coefficient's size taken as at least 86 μV/K and at most 500.", "The highest power factor is sought among the dopings of 10¹⁷ to 10²¹ per cm³ that give the coefficient the carriers' own sign, and leave the Fermi level within 0.5 eV of the gap. At 300, 600 and 900 K it is still rising at one of those limits. At 300 K its coefficient is under 100 μV/K in size, so the carriers' own conduction of heat would leave a poor thermoelectric."]}, "run_times": {"this_property": ["r²SCAN+SOC single point with band energies, 6 runs (20 atoms, 36 k-points): from 12 s (bands at 8 k-points) to 30 s (bands at 47 k-points) on 16 vCPUs, summing to 2.0 min.", "Gaussian-process model of a hybrid's correction to the bands, 4 runs: 1 to 4 s each on 4 vCPUs (Intel Xeon), summing to 10 s.", "HSE06+SOC single point with band energies, 4 runs (20 atoms, 18 k-points, light settings): from 72 s to 1.7 min (both of those: bands at 12 k-points) on 32 vCPUs, summing to 6.0 min.", "r²SCAN+SOC single point with band energies, 6 runs (20 atoms, 36 k-points): from 43 s to 72 s (both of those: bands at 74 k-points) on 16 vCPUs (Intel Xeon), summing to 5.7 min.", "BoltzTraP2, band interpolation and Boltzmann transport, 3 runs (20 atoms, 23 bands): from 50 s to 60 s (both of those: 569 irreducible k-points) on 4 vCPUs (AMD EPYC), summing to 2.8 min.", "BoltzTraP2, band interpolation and search for valleys (20 atoms, 23 bands, 130 irreducible k-points): 5 s on 4 vCPUs (AMD EPYC).", "Together these used 5.4 vCPU-hours."]}}